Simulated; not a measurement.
{"formula": "CaAl2SiN4", "space_group": "Pmn2_1", "property": "relaxed structure and formation energy", "method": {"name": "r²SCAN", "program": "dft", "known_error": "On compounds other than oxides and halides in our tests, it missed measured formation enthalpies by 0.06 eV per atom and volumes by 1.6% on average. Its competing phases and elements may have used any of our builds. Put on one zero, their energies agreed within 0.13 meV per atom in nine of ten, but about one magnetic run in fifty ended in another state."}, "notes": ["A learned potential took the relaxation's first steps, and DFT finished it. No distortion of lower symmetry was looked for, except any that an order of spins or orbitals brings, so the crystal may be unstable against one.", "The hull is built from a list of measured and predicted phases of these elements, in the same method. Most of those were relaxed by a learned potential and then loosely by DFT, which in a few left the potential's cell as it was.", "A label such as N1 counts that element's sites, in the structure's order.", "The formation energy is relative to fcc Ca, fcc Al, diamond Si and N₂ molecules.", "Our list of phases has no other structure of this formula, so none was compared.", "The gap in r²SCAN is typically 20 to 30% too narrow, by our tests."], "values": {"formation_energy_eV_per_atom": -1.462, "energy_above_hull_meV_per_atom": 91, "cohesive_energy_eV_per_atom": 5.6, "band_gap_eV": 3.76, "gap_is_direct": false, "least_direct_gap_eV": 3.86, "density_g_per_cm3": 3.23, "volume_Å3_per_atom": 11.43, "magnetic_order": "none", "dimensions_of_bonding": 3, "is_polar": true, "nearest_neighbours_Å": {"Si–N": 1.73, "Al–N": 1.87, "Ca–N": 2.27}, "neighbours": {"Ca": "5 N at 2.27 to 2.69 Å [distorted CaN₅ trigonal bipyramid; 1 more N at 3.21 Å]", "Al": "4 N at 1.87 to 1.99 Å [AlN₄ tetrahedron, angles 103 to 123°]", "Si": "4 N (2 at 1.73, 1 at 1.76 and 1 at 1.79 Å) [SiN₄ tetrahedron, angles 104 to 114°]", "N1": "1 Si at 1.79 Å, 2 Al at 1.99 Å and 2 Ca at 2.42 and 2.69 Å", "N2": "1 Si at 1.76 Å, 2 Al at 1.93 Å and 1 Ca at 2.33 Å", "N3": "1 Si at 1.73 Å, 2 Al at 1.87 and 1.88 Å and 1 Ca at 2.27 Å"}, "shortest_distances_of_other_pairs_Å": {"Al–Si": 3.02, "Ca–Al": 3.09, "Al–Al": 3.09, "Ca–Si": 3.12}, "lowest_mixture_of_other_formulas": [{"formula": "CaAlSiN3", "space_group": "P2_1", "share_of_atoms": 0.75, "formation_energy_eV_per_atom": -1.527, "structure_is_by_analogy": true}, {"formula": "AlN", "space_group": "P6_3mc", "share_of_atoms": 0.25, "formation_energy_eV_per_atom": -1.631, "structure_is_from": "the Materials Project"}], "energy_above_that_mixture_meV_per_atom": 91}, "structure": {"cell": {"a": 6.695, "b": 5.359, "c": 5.097}, "sites": [["Ca", "2a", 0, 0.17, 0], ["Al", "4b", 0.2487, 0.3364, 0.4801], ["Si", "2a", 0, 0.8059, 0.4777], ["N", "2a", 0, 0.1369, 0.5259], ["N", "2a", 0, 0.7546, 0.1369], ["N", "4b", 0.2034, 0.656, 0.6167]], "relaxed_in": "r²SCAN", "before_relaxation": {"source": "a calculated one from the Alexandria database", "space_group": "Pmn2_1", "cell": {"a": 6.738, "b": 5.401, "c": 5.132}, "sites": [["Ca", "2a", 0, 0.1698, 0], ["Al", "4b", 0.2486, 0.3362, 0.4799], ["Si", "2a", 0, 0.8061, 0.4771], ["N", "2a", 0, 0.1367, 0.5266], ["N", "2a", 0, 0.7552, 0.1362], ["N", "4b", 0.2037, 0.6561, 0.6158]]}}, "notes_on_the_results": {"notes": ["Through its 5 N, Ca shares edges with 2 Al and 1 Si, and corners with 2 Ca (Ca–N–Ca 172°), 6 Al and 3 Si. Through its 4 N, Al shares an edge with 1 Ca, and corners with 3 Ca, 4 Al (Al–N–Al 111 to 122°) and 4 Si. Through its 4 N, Si shares an edge with 1 Ca, and corners with 3 Ca and 8 Al.", "No moments survive from a start with parallel spins.", "The band gap is indirect, from a point near k = (0, 0.5, 0.17) to Γ. The least direct gap lies at Γ. Here k is in the reciprocal axes of the conventional cell."]}, "run_times": {"relaxation_and_ground_state": ["The learned potential PET-MAD, first guess at the structure, which DFT may not use (16 atoms): 28 s on 4 vCPUs (AMD EPYC).", "r²SCAN single point, 2 runs (16 atoms): 16 s (54 k-points, spin-polarised) and 17 s (200 k-points) on 4 vCPUs (AMD EPYC).", "r²SCAN relaxation (16 atoms, 54 k-points, 6 steps): 14 s on 4 vCPUs (AMD EPYC).", "r²SCAN single point with band energies (16 atoms, 54 k-points, bands at 93 k-points): 8 s on 16 vCPUs (AMD EPYC).", "r²SCAN single point with band energies, 2 runs (16 atoms, 54 k-points): 11 s (bands at 10 k-points) and 12 s (bands at 14 k-points) on 4 vCPUs (AMD EPYC).", "Together these used 8.7 vCPU-minutes."]}}